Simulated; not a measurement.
{"formula": "Ca5CuZn4", "space_group": "P4/mmm", "property": "electric field gradients and quadrupole couplings", "method": {"name": "r²SCAN", "program": "dft", "known_error": "In our tests on 74 crystals, 83 quadrupole couplings of various elements lay typically 10% from the measured ones, and within 25% four times in five, though small ones can be far off."}, "notes": ["The gradients are for atoms at rest. Vzz is the tensor's principal value of largest size. A coupling is the size of eQVzz/h, for the isotope's tabulated quadrupole moment Q (Stone, IAEA, INDC(NDS)-0833, 2021). A site's number counts its element's sites in the structure's order."], "caution": "Some of these results are doubtful; see the notes after them.", "values": {"sites": {"Ca1": {"Vzz_1e21_V_per_m2": 0.08, "asymmetry": 0.0, "isotope": "43Ca", "quadrupole_coupling_size_MHz": 0.081, "highest_NQR_line_MHz": 0.017}, "Ca2": {"Vzz_1e21_V_per_m2": 0.01}, "Ca3": {"Vzz_1e21_V_per_m2": -0.01}, "Cu": {"Vzz_1e21_V_per_m2": -0.53, "asymmetry": 0.0, "Vzz_axis": "along c", "isotope": "63Cu", "quadrupole_coupling_size_MHz": 2.83, "highest_NQR_line_MHz": 1.42}, "Zn1": {"Vzz_1e21_V_per_m2": -0.38, "asymmetry": 0.0, "isotope": "67Zn", "quadrupole_coupling_size_MHz": 1.11, "highest_NQR_line_MHz": 0.333}, "Zn2": {"Vzz_1e21_V_per_m2": 0.29, "asymmetry": 0.0, "isotope": "67Zn", "quadrupole_coupling_size_MHz": 0.858, "highest_NQR_line_MHz": 0.257}}}, "structure": {"cell": {"a": 3.628, "c": 18.171}, "sites": [["Ca", "1a", 0, 0, 0], ["Ca", "2g", 0, 0, 0.202], ["Ca", "2g", 0, 0, 0.4043], ["Cu", "1d", 0.5, 0.5, 0.5], ["Zn", "2h", 0.5, 0.5, 0.101], ["Zn", "2h", 0.5, 0.5, 0.3025]], "relaxed_in": "r²SCAN", "starting_structure": "a calculated one from the Alexandria database"}, "ground_state": {"method": "r²SCAN", "program": "dft", "energy_above_hull_meV_per_atom": 48, "magnetic_order": "none"}, "notes_on_the_results": {"notes": ["By Löwdin's projections, Cu's d orbitals hold 9.79 electrons, and dxy + dx²−y² − (dxz + dyz)/2 − dz² is 0.00, with z along the axis of Vzz. These counts move charge from anions to cations, so they compare only between sites with like neighbours, and to about 0.03 electron. A positive imbalance makes Vzz more positive, but uneven p orbitals, which aren't counted, often outweigh it.", "At Ca1, Ca2, Ca3, Zn1 and Zn2, a coarser mesh of k-points may change the gradient by up to a quarter, or by 0.04 × 10²¹ V/m² where it is small.", "At Ca2 the asymmetry comes out as 0.00, and 43Ca's coupling and highest NQR line as 0.011 and 0.002 MHz. Only Vzz is given as a value, and it shows only that the gradient is near zero, since in a metal so small a one may be mostly the k-mesh's noise.", "At Ca3 the asymmetry comes out as 0.00, and 43Ca's coupling and highest NQR line as 0.013 and 0.003 MHz. Only Vzz is given as a value, and it shows only that the gradient is near zero, since in a metal so small a one may be mostly the k-mesh's noise."]}, "run_times": {"this_property": ["r²SCAN single point with electric field gradients, 2 runs (10 atoms): 14 s (784 k-points) and 22 s (1,734 k-points) on 16 vCPUs (AMD EPYC).", "r²SCAN single point (10 atoms, 392 k-points): 32 s on 4 vCPUs (AMD EPYC).", "Together these used 12 vCPU-minutes."]}}